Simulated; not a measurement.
{"formula": "LiZn2F5", "space_group": "Cmcm", "property": "refractive index and optical absorption", "method": {"name": "r²SCAN by independent particles, moved to HSE06's gap, without excitons, local fields, phonons or spin–orbit coupling", "program": "dft", "known_error": "In our tests on 54 crystals with direct gaps over 1.2 eV, it missed the refractive index measured below the gap by 3% on average, while Abbe numbers were about a quarter too high, and absorption near the edge was often only half the measured."}, "notes": ["The onsets rest on HSE06's gap, which is too narrow in such halides, and leave out excitons, which lower a real edge and so take back part of that error. In our tests on five, that gap lay from 1.5 eV under the measured edge of absorption to 0.3 above it.", "The remaining notes are on the crystal's structure and ground state.", "The gap of a halide in r²SCAN is typically 25 to 35% too narrow, by our tests."], "structure": {"cell": {"a": 3.896, "b": 9.962, "c": 9.979}, "sites": [["Li", "4c", 0, 0.1848, 0.25], ["Zn", "8f", 0, 0.1373, 0.5681], ["F", "4c", 0, 0.7708, 0.25], ["F", "8f", 0, 0.0534, 0.1163], ["F", "8f", 0, 0.3137, 0.064]], "relaxed_in": "r²SCAN", "starting_structure": "a calculated one from the Alexandria database"}, "values": {"refractive_index_at_long_wavelengths": 1.43, "electronic_permittivity": 2.05, "refractive_index_at_589_nm": 1.44, "birefringence_at_long_wavelengths": 0.001, "birefringence_at_589_nm": 0.001, "abbe_number": 89, "onset_of_direct_absorption_at_1_per_μm_eV": 7.71, "onset_above_band_gap_eV": 1.12, "onset_of_direct_absorption_at_10_per_μm_eV": 8.17, "direct_absorption_at_589_nm_per_μm": 0, "efficiency_of_an_ideal_solar_cell_0.5_μm_thick_by_direct_absorption_percent": 0.0}, "ground_state": {"method": "r²SCAN", "program": "dft", "energy_above_hull_meV_per_atom": 39, "magnetic_order": "none"}, "notes_on_the_results": {"notes": ["Every transition is moved up by 1.79 eV, which makes the least direct gap 6.92 eV, as in HSE06. The band gap in HSE06 is 6.59 eV, and without phonons nothing is absorbed between the two.", "The transition across r²SCAN's least direct gap, at Γ, is forbidden or nearly so: its Kane energy 2|p|²/m is under 0.01 eV. The first transition at that point whose mean Kane energy is 1 eV or more lies 0.89 eV higher.", "Direct absorption that is under 1 per μm, but can still matter in a thick piece, begins at the least direct gap of 6.92 eV.", "Some polarisation reaches 1 per μm at 7.53 eV, and at 7.79 eV all of them do, a spread of 0.27 eV. By axis, it is first reached at 7.79 eV along a, 7.53 eV along b and 7.59 eV along c.", "Up to 14 eV, the mean ε₂, smoothed by 0.1 eV, has a peak of 1.0 at 10.8 eV."]}, "run_times": {"this_property": ["HSE06 single point with band energies (16 atoms, 24 k-points, bands at 3 k-points): 12 s on 16 vCPUs (Intel Xeon).", "r²SCAN single point with independent-particle optics (16 atoms, 80 k-points, 40-point k-mesh for the optics, 107 bands, k·p interpolation between the k-points): 61 s on 4 vCPUs (Intel Xeon).", "r²SCAN single point with independent-particle optics (16 atoms, 80 k-points, 1 k-point for the optics, 29 empty bands): 23 s on 4 vCPUs (Intel Xeon).", "Together these used 8.8 vCPU-minutes."]}}